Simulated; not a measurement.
{"formula": "Sc2ZrAl5", "space_group": "I4/mmm", "property": "orbital make-up of the electronic states", "method": {"name": "r²SCAN, with Löwdin's projections of the states", "program": "our DFT code", "known_error": "In our tests on 61 crystals, our DFT code and VASP agreed within 0.05 eV on a centre and 1 point on a share nine times in ten, but another choice of orbitals often changes a share by 10 to 60% of itself, and typically moves a centre by 0.1 eV, or by 0.3 for an early metal's d and 0.7 for a metal's p."}, "notes": ["Our DFT code projects the states on free atoms' orbitals, made orthogonal by Löwdin's method, and our own script averages over energy, so counts and shares are approximate.", "A shell's centre is the mean energy of the middle 80% of its filled states, over all its element's atoms, and its marks are the means around their 10% and 90% points. Its count includes its share of the bonds, so a formally empty shell has one too.", "Energies are from the Fermi level, and states are counted down to −17 eV. A shell may have gaps between its marks, so its centre is a mean and needn't be a level. Weight in a distant band can pull a mark far out, and the centre too.", "Densities of states are of both spins, and are converged to about 5%, except beside narrow peaks and in dips. Those at the Fermi level are averaged over about 0.1 eV, so beside a steep edge they take in its tail.", "The rest of the states lies in shells that aren't named, such as most elements' outer s, or in no orbital, as between the atoms. Most metals' empty p shells aren't projected on, so their neighbours' counts and shares take in part of that weight.", "The d shell of Sc is wide enough to take in part of the neighbours' states, so its weight in the filled states and at the Fermi level can be too high."], "caution": "The crystal's structure or ground state is in some doubt; see the notes after the results.", "structure": {"cell": {"a": 4.104, "c": 17.201}, "sites": [["Sc", "4e", 0, 0, 0.2392], ["Zr", "2a", 0, 0, 0], ["Al", "2b", 0, 0, 0.5], ["Al", "8g", 0, 0.5, 0.1228]], "relaxed_in": "r²SCAN", "starting_structure": "a calculated one from the Alexandria database"}, "values": {"filled_shells": {"Sc 3d": {"electrons_per_atom": 2.0, "centre_eV": -1.6, "lower_mark_eV": -4.2, "upper_mark_eV": -0.2}, "Zr 4d": {"electrons_per_atom": 3.5, "centre_eV": -2.38, "lower_mark_eV": -5.5, "upper_mark_eV": -0.7}, "Al 3p": {"electrons_per_atom": 2.2, "centre_eV": -3.24, "lower_mark_eV": -7.0, "upper_mark_eV": -1.1}}, "states_at_the_fermi_level_per_eV_per_atom": 0.37, "mean_states_per_eV_per_atom_in_ranges_from_the_fermi_level": {"−1.5 to 0 eV": 0.49, "−0.3 to 0 eV": 0.41, "0 to 0.3 eV": 0.38, "0 to 1.5 eV": 0.52}, "shares_at_the_fermi_level_percent": {"Sc 3d": 51, "Al 3p": 24, "Zr 4d": 16, "the rest": 9}, "states_at_the_fermi_level_per_eV_per_atom_of_its_element": {"Sc 3d": 0.76, "Zr 4d": 0.48, "Al 3p": 0.14}}, "ground_state": {"method": "r²SCAN", "program": "our DFT code", "energy_above_hull_meV_per_atom": 54, "magnetic_order": "ferromagnetic", "kind_of_order_is_decided_in_this_method": false}, "notes_on_the_results": {"notes": ["Within 1.5 eV of the Fermi level the density of states, per eV and atom and averaged over about 0.1 eV, is highest (0.97) at −1.35 eV. It stays above half of that from −2.58 to −1.07 eV, which reaches beyond those 1.5 eV. Within 1.5 eV of the Fermi level it is lowest (0.28) at −0.65 eV.", "The remaining notes are on the crystal's structure and ground state.", "The magnetic order is undecided, since the lowest states are too close to rank with confidence. DFT often gives a metal weak moments that the real one lacks, so this one's may not be real."]}, "run_times": {"this_property": ["Our DFT code, r²SCAN single point with density of states (8 atoms, 9×9×9 k-mesh, 17×17×17 k-mesh for the density of states, spin-polarised): 30 s on 16 vCPUs (AMD EPYC)."]}}